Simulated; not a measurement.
{"formula": "Cd5SeS4", "space_group": "R3m", "property": "point defect", "of": {"defect": "In on Cd's site", "site": ["Cd", "3a", 0, 0, 0]}, "method": {"name": "HSE06 supercell at one k-point, with the atoms held where r²SCAN+rVV10 left them after a search in PBEsol, and corrected for its size", "program": "VASP 6.6.1, with our DFT code for the band gap and the permittivities, and pydefect 0.10.1 for the correction", "known_error": "Twenty donors' levels were 0.13 eV from measured ones on average, but the eight deeper than 0.1 eV were 0.3 off and the worst 1.2."}, "notes": ["A DX centre isn't ruled out, since the search has missed that deep state of charge −1 in other such donors. Only the nearest neighbours are listed, so longer bonds may be left out.", "A shallow level's depth isn't the hybrid's own, since the model takes its mass and permittivity from the study in r²SCAN.", "The remaining notes are on the crystal's structure and ground state.", "The gap in r²SCAN+rVV10 is typically 20 to 30% too narrow, by our tests."], "values": {"host_band_gap_eV": 1.71, "stable_charges": [1, 0], "transition_levels": [{"charges": "+1/0", "above_valence_band_eV": 1.69, "below_conduction_band_eV": 0.02, "kind": "shallow donor"}]}, "structure": {"cell": {"a": 4.171, "c": 51.133}, "sites": [["Cd", "3a", 0, 0, 0], ["Cd", "3a", 0, 0, 0.1965], ["Cd", "3a", 0, 0, 0.3987], ["Cd", "3a", 0, 0, 0.5955], ["Cd", "3a", 0, 0, 0.7976], ["Se", "3a", 0, 0, 0.6471], ["S", "3a", 0, 0, 0.0494], ["S", "3a", 0, 0, 0.2461], ["S", "3a", 0, 0, 0.4483], ["S", "3a", 0, 0, 0.8472]], "relaxed_in": "r²SCAN+rVV10", "starting_structure": "a calculated one from the Alexandria database"}, "ground_state": {"method": "r²SCAN+rVV10", "program": "our DFT code", "energy_above_hull_meV_per_atom": 7, "magnetic_order": "none"}, "notes_on_the_results": {"notes": ["Charges from +1 to −1 were calculated, in a supercell of 70 atoms whose images lie 11.0 Å apart. There, at one k-point, VASP relaxed ten defect structures with PBEsol, and then, with r²SCAN+rVV10, the best at each charge that the defect held. A relaxation stops, often at its first step in the second functional, once it is predicted to gain under 4 meV more in the first or 8 meV in the second, and that gain is counted. One that runs out of steps may have up to 50 meV left. The size correction (after Kumagai and Oba) uses a static permittivity of 9.1 to 9.2 by axis. Of three sites it is on the one that is lowest at a charge of +1, by 0.17 and 0.18 eV in PBEsol. Its other charges were started only there, and on another site its levels may differ. Of the five sites that Cd has, only three were calculated.", "VASP then ran HSE06 on two of the defect's structures and on the perfect cell, with the atoms held. Those are the states that were stable in r²SCAN or might become so, and the hybrid hasn't tested any other charge. The valence-band top is the perfect cell's highest level, moved by r²SCAN's step from its k-point to the true top, and the gap of 1.7 eV is HSE06's by our DFT code.", "As the Fermi level rises through the gap, the defect's charge goes from +1 to 0. (+1/0) is shallow: no deeper state of its electron was found, and a hydrogen-like model with a calculated band mass of 0.15 free-electron masses binds it by roughly 0.024 eV. No negative state was found to be stable in the gap.", "Counting from the valence-band top, the study from r²SCAN+rVV10's energies, in the same gap, has (+1/0) shallow, about 0.024 eV from its own band's edge by a hydrogen-like model.", "At a charge of +1, it has 1 S at 2.48 Å and 3 Se at 2.55 Å, where Cd had 1 S at 2.53 Å and 3 Se at 2.61 Å."]}, "run_times": {"this_property": ["Our DFT code, r²SCAN single point, 2 runs (10 atoms): 5 s (49 k-points) and 12 s (196 k-points) on 4 vCPUs (Intel Xeon).", "Our DFT code, r²SCAN single point with band energies, 3 runs (10 atoms): from 11 s (100 k-points, bands at 4 k-points) to 26 s (49 k-points, bands at 3 k-points) on 4 vCPUs (Intel Xeon), summing to 53 s.", "Our DFT code, HSE06 single point (10 atoms, 100 k-points): 60 s on 16 vCPUs (Intel Xeon).", "Our DFT code, r²SCAN DFPT Γ-point phonons, permittivity and Born charges with their ground state (10 atoms, 121 k-points, 864-point k-mesh for the field's response in a reduced basis): 24 min on 16 vCPUs (Intel Xeon).", "pydefect, finite-size charge corrections, 14 runs: 2 to 3 s each on 4 vCPUs (Intel Xeon), summing to 31 s.", "Its runs, timed or not, include those on the perfect crystal, and the semilocal search for the defect's structures."]}}